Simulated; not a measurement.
{"formula": "HfMn2", "space_group": "P6_3/mmc", "property": "Bader charges", "method": {"name": "r²SCAN, with Bader's analysis of the density", "program": "our DFT code", "known_error": "In our tests on over 100 crystals, our DFT code's and VASP's mean charges of an element differed by 0.01 e in the median, and by about 0.3 e at most, in perchlorates, where our DFT code's match a calculation with all the electrons."}, "notes": ["Sites are numbered by element in the order of the structure's list, and are given only where an element's atoms differ by 0.05 e or more.", "A range is over the atoms of one site, which the magnetic order or its distortion makes unlike.", "A Bader charge is not an oxidation state: in a salt it's usually smaller, and in an alloy it also counts how the atoms share the space.", "Our own script averages the atoms' charges, and gives any maximum of the density on a bond between two like atoms of a non-metal or metalloid to those atoms.", "Electrons between the atoms, as in an electride, count as an atom's unless the density has a maximum there.", "The values leave out spin–orbit coupling.", "The remaining notes are on the crystal's structure and ground state.", "r²SCAN can give a metal moments that are too large, or that the real one lacks, and can choose the wrong order.", "r²SCAN's large moments on Mn made several metals' volumes over 5% too large in our tests."], "caution": "The crystal's structure or ground state is in some doubt; see the notes after the results.", "structure": {"cell": {"a": 5.149, "c": 16.521}, "sites": [["Hf", "4e", 0, 0, 0.0911], ["Hf", "4f", "1/3", "2/3", 0.1566], ["Mn", "4f", "1/3", "2/3", 0.6269], ["Mn", "6g", 0.5, 0, 0], ["Mn", "6h", 0.8383, 0.6766, 0.25]], "relaxed_in": "r²SCAN", "starting_structure": "a calculated one from the Materials Project"}, "values": {"mean_charges_e": {"Hf": 1.15, "Mn": -0.58}, "charges_of_unlike_sites_e": {"Mn1": -0.57, "Mn2": {"from": -0.61, "to": -0.55}, "Mn3": -0.56}, "mean_basin_volumes_Å3": {"Hf": 15.7, "Mn": 15.8}}, "ground_state": {"method": "r²SCAN", "program": "our DFT code", "energy_above_hull_meV_per_atom": 26, "magnetic_order": "antiferromagnetic"}, "notes_on_the_results": {"notes": ["The remaining notes are on the crystal's structure and ground state.", "The crystal lies 26 meV per atom above another structure of this formula, a measured one (COD 1523075) in space group P6_3/mmc too but with its atoms arranged differently.", "A non-collinear magnetic order, of which none was calculated, is likely to be lower.", "In its magnetic order, a distortion strains the crystal by up to 1.1% and shifts atoms by up to 0.09 Å, which is averaged out in the structure that is given."]}, "run_times": {"this_property": ["Our DFT code, r²SCAN single point with Bader charges (48 atoms, 150 k-points, spin-polarised): 17 min on 16 vCPUs (AMD EPYC)."]}}